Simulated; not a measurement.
{"reaction": "TeH(OEt) → TeH + OEt", "what": "Loss of OEt from ethoxohydridotellurium as a radical, in the gas", "ligands": {"OEt": "ethoxo"}, "about": "Each species is calculated as one uncharged molecule in vacuum, in its lowest form found, whatever its form in a real solid, liquid or vapour. Molecules are chosen to fill series, and some have never been made.", "series": ["Loss of OEt from MH(OEt) as a radical, in the gas", "Loss of X from TeHX as a radical, in the gas", "Loss of OEt from Te(OEt)Z as a radical, in the gas"], "method": {"program": "The DFT code, in Gaussian basis sets, with all electrons and scalar relativity (X2C).", "structures": "Shapes, conformers and spins were searched with the learned potential OrbMol-v2. The lowest few of each spin were then relaxed in PBE0-D3(BJ), which also gave the harmonic vibrations. That used x2c-TZVPPall on C and H, and the energies' basis on other atoms.", "energies": "Single points on those structures, each with a search for lower electronic states, in x2c-TZVPPall (quadruple zeta from K on) with added diffuse functions, and with no counterpoise correction. Open shells are unrestricted, and so is a singlet where that lowers it. Each species has the spin that is lowest in ωB97M-V, which is the main method. ωB97M(2) is a double hybrid.", "CCSD(T)": "On restricted Hartree–Fock orbitals, in x2c-TZVPPall, plus MP2's change on going to x2c-QZVPPall with added diffuse functions. Hf to Hg instead have cc-pwCVTZ-PP and cc-pwCVQZ-PP, with core potentials. The valence is correlated, with any shells just under it, and the rest is frozen. It isn't extrapolated to a complete basis.", "thermal_terms": "An ideal gas at 1 bar, of rigid rotors with PBE0-D3(BJ)'s unscaled harmonic vibrations. The entropy of modes under about 100 cm⁻¹ is damped by Grimme's formula. Only one conformer counts, so entropies and free energies of floppy molecules are rough. All the methods share these terms, and the spin–orbit shift.", "charges_and_bond_orders": "Intrinsic charges and spin populations come from the DFT code's own form of intrinsic atomic orbitals, and bond orders are Wiberg–Mayer indices in similar orbitals.", "spin_orbit_coupling": "Its shift is that of self-consistent two-component PBE0, in a triple-zeta basis with spin–orbit core potentials on heavy atoms. A light degenerate radical has its first-order lowering instead, and a free F, Cl or Br atom has its hydride's shift plus that lowering (an atom's from the DFT code's built-in PBE atom)."}, "check_against_measurements": "This reaction counts as unchecked, as the check had too few cases like it. On 36 measured main-group bond enthalpies (nearly all to H, halogens or alkyls, and none of them to Ga or In), ωB97M-V is off by a mean of 10 kJ/mol (3.1%), and passes the marks that were set beforehand.", "check_of_the_search": "Of 139 random reactions that were searched again, with 2.5 times the effort and other random starts, 0 of 263 species and 2 of 32 saddles came out over 4 kJ/mol lower. The largest fall in a barrier was 41 kJ/mol (13%). The reaction enthalpies moved by a mean of 0.1 kJ/mol (0.04%). That leaves out 1 whose repeat hadn't ended.", "doubts": ["TeH has a degenerate ground state, whose spin–orbit lowering (about 22 kJ/mol to first order) is treated only roughly, and may be missed in part or wholly. Every method shares that error."], "products_less_reactants": {"enthalpy_at_298_K_kJ_per_mol": {"ωB97M-V": 192.7, "PBE0-D3(BJ)": 186.9, "r²SCAN-D4": 182.0, "ωB97M(2)": 207.2, "CCSD(T)": 206.5}, "agreement": "The 5 values agree on its sign. They span 25 kJ/mol, or 13% of ωB97M-V's.", "its_parts_kJ_per_mol": {"ωB97M-V electronic energy": 230.5, "spin–orbit shift": -23.6, "PBE0-D3(BJ) zero-point energy": -18.6, "heating to 298 K": 4.3}, "PBE0-D3(BJ)_entropy_at_298_K_J_per_mol_K": 153, "ωB97M-V_Gibbs_energy_at_1_bar_kJ_per_mol": {"298 K": 147, "500 K": 115, "700 K": 84}, "D3(BJ)_dispersion's_part_of_PBE0's_value_kJ_per_mol": 7.2}, "the_broken_bond_in_PBE0-D3(BJ)": {"ligand": "OEt", "distances_Å": {"Te–O": 1.955}, "bond_order": 0.82, "relaxed_force_constant_N_per_m": 320, "ligand's_intrinsic_charge_e": -0.41, "ligand's_Bader_charge_e": -0.55, "electronic_energy_to_part_the_unrelaxed_fragments_kJ_per_mol": 235, "their_relaxation_afterwards_kJ_per_mol": {"the rest": 0, "the ligand": -11}}, "ceilings_on_the_rate": {"method": "A rough ceiling, as no path was searched: the equilibrium constant, times the rate at which the two products would rejoin if every collision of hard spheres 5 Å across did so, and at most kT/h. A barrier to rejoining, a change of spin or the need to line up makes the real rate lower, perhaps by powers of ten. It's the forward rate alone, in the high-pressure limit, so a small molecule at a reactor's pressure can be far slower, and a surface far faster. The rates aren't checked against measurements, and an error of 10 kJ/mol changes one 8-fold at 300 °C. The methods share their entropies, whose error can be tenfold too, and isn't in the spread.", "200 °C": {"log10_of_the_rate_per_s": {"ωB97M-V": -3.4, "PBE0-D3(BJ)": -2.8, "r²SCAN-D4": -2.2, "ωB97M(2)": -5.0, "CCSD(T)": -4.9}, "spread_across_methods_in_powers_of_ten": 2.8, "in_ωB97M-V": {"set_by": "the products' parting", "ΔH_kJ_per_mol": 193, "log10_of_the_prefactor_of_exp(−ΔH/RT)_per_s": 17.9}}, "300 °C": {"log10_of_the_rate_per_s": {"ωB97M-V": 0.3, "PBE0-D3(BJ)": 0.8, "r²SCAN-D4": 1.3, "ωB97M(2)": -1.0, "CCSD(T)": -1.0}, "spread_across_methods_in_powers_of_ten": 2.3, "in_ωB97M-V": {"set_by": "the products' parting", "ΔH_kJ_per_mol": 193, "log10_of_the_prefactor_of_exp(−ΔH/RT)_per_s": 17.8}}, "400 °C": {"log10_of_the_rate_per_s": {"ωB97M-V": 2.9, "PBE0-D3(BJ)": 3.3, "r²SCAN-D4": 3.7, "ωB97M(2)": 1.8, "CCSD(T)": 1.8}, "spread_across_methods_in_powers_of_ten": 2.0, "in_ωB97M-V": {"set_by": "the products' parting", "ΔH_kJ_per_mol": 192, "log10_of_the_prefactor_of_exp(−ΔH/RT)_per_s": 17.8}}}, "species": [{"species": "TeH(OEt)", "name": "ethoxohydridotellurium", "formula": "C2H6OTe", "spin": "singlet", "starts_relaxed": {"by the learned potential": 32, "by DFT, until clearly higher": 3}, "in_PBE0-D3(BJ)": {"bonds_to_the_centre": [{"ligand": "H", "count": 1, "distances_Å": {"Te–H": 1.669}, "bond_order": 0.96, "relaxed_force_constant_N_per_m": 259, "ligand's_intrinsic_charge_e": -0.04}, {"ligand": "OEt", "count": 1, "distances_Å": {"Te–O": 1.955}, "bond_order": 0.82, "relaxed_force_constant_N_per_m": 320, "ligand's_intrinsic_charge_e": -0.41}], "angles_degrees": {"H–Te–O": [95]}, "centre's_charge_e": {"intrinsic": 0.45, "Bader": 0.78}, "dipole_moment_D": 1.15, "highest_filled_level_eV": -6.32, "orbital_gap_eV": 4.64, "zero_point_energy_kJ_per_mol": 200.6, "entropy_at_298_K_J_per_mol_K": 339, "strongest_harmonic_infrared_bands_[cm⁻¹,km/mol]": [[640, 38], [1084, 93], [1133, 68], [2100, 65], [3004, 34]], "atoms_Å": "Te 0.000 0.000 0.000; H 0.983 -0.357 -1.300; C -3.549 -0.734 -2.150; C -2.252 -1.077 -1.461; O -1.642 0.140 -1.053; H -4.045 -1.646 -2.489; H -3.367 -0.097 -3.016; H -4.218 -0.207 -1.469; H -1.585 -1.619 -2.144; H -2.430 -1.724 -0.594"}}, {"species": "TeH", "name": "tellurium monohydride", "formula": "HTe", "spin": "doublet", "⟨S²⟩_in_ωB97M-V": 0.753, "starts_relaxed": {"by the learned potential": 8, "by DFT, until clearly higher": 1}, "in_PBE0-D3(BJ)": {"bonds_to_the_centre": [{"ligand": "H", "count": 1, "distances_Å": {"Te–H": 1.659}, "bond_order": 1.0, "relaxed_force_constant_N_per_m": 273, "ligand's_intrinsic_charge_e": 0.0}], "centre's_charge_e": {"intrinsic": 0.0, "Bader": 0.21}, "centre's_intrinsic_spin_population": 1.03, "dipole_moment_D": 0.15, "highest_filled_level_eV": -6.45, "orbital_gap_eV": 2.22, "zero_point_energy_kJ_per_mol": 12.9, "entropy_at_298_K_J_per_mol_K": 213, "strongest_harmonic_infrared_bands_[cm⁻¹,km/mol]": [[2153, 36]], "atoms_Å": "Te 0.000 0.000 0.000; H -0.089 0.366 1.616"}}, {"species": "OEt", "name": "ethoxyl radical", "formula": "C2H5O", "smiles": "CC[O]", "spin": "doublet", "⟨S²⟩_in_ωB97M-V": 0.754}], "run_times": ["search over shapes, conformers and spins, with the learned potential OrbMol-v2, 3 runs (2 to 10 atoms): 10 to 55 s each on 4 vCPUs (AMD EPYC).", "PBE0-D3(BJ) relaxations and vibrations, in the DFT code, 3 runs (2 to 10 atoms): 12 to 127 s each on 4 vCPUs (AMD EPYC).", "single points in four functionals, with PBE0's charges and bond orders, in the DFT code, 3 runs (2 to 10 atoms): 10 to 172 s each on 4 vCPUs (AMD EPYC).", "PBE0 single points without and with spin–orbit coupling, in the DFT code, 3 runs (2 to 10 atoms): 4 to 19 s each on 4 vCPUs (AMD EPYC).", "CCSD(T) in a triple-zeta basis, and MP2 in a quadruple-zeta one, in the DFT code (10 atoms): 24 s on 16 vCPUs (AMD EPYC).", "CCSD(T) in a triple-zeta basis, and MP2 in a quadruple-zeta one, in the DFT code (2 atoms): 5 s on 4 vCPUs (AMD EPYC).", "CCSD(T) in a triple-zeta basis, and MP2 in a quadruple-zeta one, in the DFT code (8 atoms): 27 s on 8 vCPUs (AMD EPYC).", "PBE0-D3(BJ) single points of the two unrelaxed fragments, in the DFT code (8 atoms): 12 s on 4 vCPUs (AMD EPYC)."]}